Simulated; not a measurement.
{"material": "amorphous La₀.₇Be₀.₃O₁.₃₅ on SiGe", "family": "amorphous insulators on silicon, germanium and other cubic channels", "design": {"channel": "SiGe", "host": "La", "guest": "Be", "share": 0.3, "nitrogen": 0}, "what": "one periodic stack of amorphous La₀.₇Be₀.₃O₁.₃₅ and SiGe(001), with two interfaces", "formula": "Be15La34Ge44O82Si44", "method": "A stack is periodic, with two abrupt interfaces on SiGe(001), and has no native oxide, interlayer, hydrogen or fixed charge. The insulator has just enough extra anions to take the electrons of the faces' cut bonds. The channel is an unstrained, ordered cell of eight atoms, and not a random alloy. The insulator was melted and quenched between the faces by the learned potential PET-MAD, with every mass set to 25 u, under restraints that keep the channel whole, its back bonds free of anions, the anions apart and the film unpolarised. Then r²SCAN relaxed it for up to about eight steps at one k-point, with the channel's inner planes held, and lined up the two sides by the potentials at their atoms. The insulator's edges are medians over 6 cells of the glass alone, which PET-MAD quenched and r²SCAN relaxed. They are from PBE0 with 1/ε∞ of exact exchange, in one snapshot of PET-MAD's zero-point and 300 K vibrations. The channel's edges are HSE06's at r²SCAN's lattice, with the valence edge raised as spin–orbit coupling raises r²SCAN's. The code is our DFT code, but for the channel's lattice and spin–orbit shift and the glass's ε∞, which are VASP's.", "check_against_measurements": {"summary": "This method failed its check, against internal photoemission from one group on 12 channels and photoemission from seven groups on silicon. Between channels, a change in the insulator's conduction edge over the channel's valence edge was 0.68 eV off (root mean square), where 0.5 was allowed and predicting no change gives 0.70. A change of insulator was 0.69 eV off for electrons, against 0.64, and 0.87 for holes, against 0.92. Without silica, both were about twice as far off as predicting no change. Against internal photoemission, the conduction edges of insulators other than silica lay 0.5 eV too low on silicon, on average, and 0.5 eV too high on germanium. Barriers for holes were 0.7 eV too high on average, and Al₂O₃'s and HfO₂'s on silicon 0.9 to 2.3 eV too high. Nine of the alloy channels weren't compared, SiGe among them. The channel's gap, which the barrier for electrons subtracts, is unchecked, as are the density, the permittivity and the bonds.", "properties": {}}, "caveats": ["The potential feels no long-range field, and it sets where the ions near the interface end up, and so the interface's dipole. Melting eight pairs again in r²SCAN moved their mean barriers by up to 0.7 eV, and the standard errors leave that out.", "A stack has a gap if r²SCAN gives it over 0.3 eV at its one k-point. The others are averaged in, and the mean is unsound if they are the majority.", "By our own rule, a cell is partly crystallised if its cations' strongest Bragg peak is over half a perfect crystal's. Glassy ones have 0.15 to 0.4 of it, and some lie between.", "The hybrid's gaps of these glasses can miss those of real films by about 2 eV either way. Silica's is 9.9 eV against a measured 8.9 (Afanas'ev and Stesmans, 2000)."], "this_stack": {"electron_barrier_ev": 2.623, "hole_barrier_ev": 2.171, "r2scan_gap_at_one_k_point_ev": 1.1}, "mean_of_all_stacks": {"electron_barrier_ev": 2.443, "hole_barrier_ev": 2.351, "percent_with_a_gap": 100.0}, "partly_crystallised": false, "strongest_bragg_peak_of_the_cations": 0.274, "mean_atom_of_the_channel_faces": {"bonds_to_insulator_anions": 2.0, "bonds_to_insulator_cations": 0.0, "bonds_along_the_face": 0.0, "share_with_under_four_bonds": 0.0}, "largest_force_left_ev_angstrom": 0.201, "quench_ps": 13.8, "structure_from_learned_potential": {"lattice_angstrom": [[11.106, 0.0, 0.0], [0.0, 11.106, 0.0], [0.0, 0.0, 31.753]], "sites_fractional": [["Si", 0.9809, 0.9806, 0.4425], ["Ge", 0.2614, 0.2569, 0.4331], ["Si", 0.9797, 0.4691, 0.4322], ["Ge", 0.2662, 0.7788, 0.4414], ["Si", 0.4886, 0.9757, 0.4423], ["Ge", 0.7551, 0.2668, 0.4229], ["Si", 0.4736, 0.4741, 0.4459], ["Ge", 0.7742, 0.7584, 0.4379], ["Si", 0.1203, 0.3683, 0.3902], ["Ge", 0.3909, 0.1184, 0.3952], ["Si", 0.1224, 0.8834, 0.3964], ["Ge", 0.3813, 0.626, 0.3995], ["Si", 0.6072, 0.3892, 0.3922], ["Ge", 0.8818, 0.1136, 0.3927], ["Si", 0.6211, 0.8688, 0.3971], ["Ge", 0.8861, 0.6238, 0.3919], ["Si", 0.0009, 0.2431, 0.3485], ["Ge", 0.2489, 0.0041, 0.3513], ["Si", 0.009, 0.7532, 0.3504], ["Ge", 0.2485, 0.505, 0.3516], ["Si", 0.5027, 0.2499, 0.3496], ["Ge", 0.7422, 0.9956, 0.3508], ["Si", 0.5026, 0.7458, 0.352], ["Ge", 0.7452, 0.5059, 0.3497], ["Si", 0.1223, 0.125, 0.306], ["Ge", 0.3778, 0.375, 0.306], ["Si", 0.1223, 0.625, 0.306], ["Ge", 0.3778, 0.875, 0.306], ["Si", 0.6223, 0.125, 0.306], ["Ge", 0.8778, 0.375, 0.306], ["Si", 0.6223, 0.625, 0.306], ["Ge", 0.8778, 0.875, 0.306], ["Si", 0.0027, 0.0, 0.2623], ["Ge", 0.2472, 0.25, 0.2623], ["Si", 0.0027, 0.5, 0.2623], ["Ge", 0.2472, 0.75, 0.2623], ["Si", 0.5027, 0.0, 0.2623], ["Ge", 0.7472, 0.25, 0.2623], ["Si", 0.5027, 0.5, 0.2623], ["Ge", 0.7472, 0.75, 0.2623], ["Si", 0.1223, 0.375, 0.2186], ["Ge", 0.3778, 0.125, 0.2186], ["Si", 0.1223, 0.875, 0.2186], ["Ge", 0.3778, 0.625, 0.2186], ["Si", 0.6223, 0.375, 0.2186], ["Ge", 0.8778, 0.125, 0.2186], ["Si", 0.6223, 0.875, 0.2186], ["Ge", 0.8778, 0.625, 0.2186], ["Si", 0.0027, 0.25, 0.1749], ["Ge", 0.2472, 0.0, 0.1749], ["Si", 0.0027, 0.75, 0.1749], ["Ge", 0.2472, 0.5, 0.1749], ["Si", 0.5027, 0.25, 0.1749], ["Ge", 0.7472, 0.0, 0.1749], ["Si", 0.5027, 0.75, 0.1749], ["Ge", 0.7472, 0.5, 0.1749], ["Si", 0.1223, 0.125, 0.1312], ["Ge", 0.3778, 0.375, 0.1312], ["Si", 0.1223, 0.625, 0.1312], ["Ge", 0.3778, 0.875, 0.1312], ["Si", 0.6223, 0.125, 0.1312], ["Ge", 0.8778, 0.375, 0.1312], ["Si", 0.6223, 0.625, 0.1312], ["Ge", 0.8778, 0.875, 0.1312], ["Si", 0.0045, 0.9991, 0.0882], ["Ge", 0.2547, 0.2454, 0.0866], ["Si", 0.0082, 0.497, 0.0864], ["Ge", 0.2476, 0.7492, 0.0855], ["Si", 0.5054, 0.0005, 0.0857], ["Ge", 0.7504, 0.2467, 0.0859], ["Si", 0.5033, 0.5015, 0.0883], ["Ge", 0.753, 0.7453, 0.0881], ["Si", 0.1312, 0.3712, 0.0432], ["Ge", 0.392, 0.1317, 0.0391], ["Si", 0.1189, 0.8766, 0.0426], ["Ge", 0.388, 0.6288, 0.0427], ["Si", 0.6241, 0.3791, 0.045], ["Ge", 0.8903, 0.1253, 0.0429], ["Si", 0.6314, 0.8724, 0.0451], ["Ge", 0.8921, 0.6303, 0.0434], ["Si", 0.0304, 0.2337, 0.9993], ["Ge", 0.2352, 0.0188, 0.0017], ["Si", 0.9864, 0.771, 0.9958], ["Ge", 0.2742, 0.4837, 0.0002], ["Si", 0.4987, 0.2827, 0.9957], ["Ge", 0.7747, 0.98, 0.0012], ["Si", 0.5337, 0.7351, 0.0008], ["Ge", 0.7469, 0.5148, 0.0023], ["O", 0.0382, 0.5165, 0.4754], ["O", 0.9624, 0.2489, 0.8716], ["La", 0.9632, 0.7218, 0.5222], ["La", 0.5582, 0.1089, 0.6595], ["La", 0.0696, 0.7148, 0.8268], ["O", 0.5359, 0.8868, 0.6604], ["O", 0.8753, 0.5218, 0.5477], ["O", 0.0388, 0.0731, 0.6371], ["La", 0.5391, 0.5409, 0.6674], ["O", 0.4276, 0.3045, 0.6385], ["O", 0.8914, 0.0963, 0.7816], ["O", 0.4891, 0.2502, 0.8279], ["Be", 0.106, 0.482, 0.7926], ["O", 0.1275, 0.1331, 0.9814], ["La", 0.6164, 0.1119, 0.7749], ["O", 0.8904, 0.8704, 0.4574], ["O", 0.3486, 0.8767, 0.7134], ["La", 0.803, 0.6969, 0.9143], ["La", 0.8371, 0.3267, 0.5212], ["O", 0.2762, 0.9661, 0.9514], ["O", 0.4124, 0.6294, 0.7915], ["O", 0.6747, 0.3515, 0.8715], ["O", 0.3958, 0.3825, 0.98], ["O", 0.2581, 0.3917, 0.5646], ["O", 0.1323, 0.1405, 0.7337], ["La", 0.2757, 0.6834, 0.7322], ["O", 0.9111, 0.8096, 0.7878], ["La", 0.4685, 0.3473, 0.5712], ["O", 0.8712, 0.8567, 0.9811], ["O", 0.4913, 0.2165, 0.7259], ["O", 0.2079, 0.2085, 0.4819], ["Be", 0.9838, 0.5238, 0.5772], ["O", 0.2124, 0.3216, 0.9073], ["O", 0.9132, 0.5975, 0.8655], ["O", 0.2041, 0.7257, 0.4888], ["O", 0.6772, 0.1196, 0.8613], ["O", 0.5541, 0.0295, 0.484], ["O", 0.5054, 0.5162, 0.4927], ["La", 0.2009, 0.1135, 0.8968], ["Be", 0.757, 0.3327, 0.7183], ["O", 0.6565, 0.6259, 0.7805], ["Be", 0.1397, 0.1088, 0.505], ["O", 0.6552, 0.3631, 0.6856], ["O", 0.8177, 0.7648, 0.5703], ["Be", 0.6039, 0.2398, 0.8546], ["O", 0.5795, 0.2595, 0.9544], ["La", 0.1548, 0.2328, 0.603], ["O", 0.7816, 0.4768, 0.9489], ["La", 0.2137, 0.5542, 0.6256], ["O", 0.1514, 0.3663, 0.6596], ["Be", 0.6649, 0.1081, 0.4972], ["La", 0.2636, 0.7695, 0.9223], ["O", 0.6326, 0.6331, 0.9822], ["La", 0.037, 0.4305, 0.8987], ["O", 0.739, 0.1437, 0.6174], ["Be", 0.2915, 0.4299, 0.9166], ["O", 0.677, 0.3775, 0.5643], ["O", 0.4836, 0.8187, 0.5756], ["La", 0.6675, 0.6218, 0.5542], ["La", 0.7889, 0.227, 0.9195], ["O", 0.0351, 0.7087, 0.954], ["O", 0.9622, 0.2959, 0.9608], ["La", 0.9301, 0.0287, 0.5772], ["O", 0.7074, 0.8537, 0.8815], ["La", 0.3061, 0.3233, 0.7062], ["La", 0.5499, 0.7617, 0.8313], ["La", 0.1705, 0.8904, 0.6473], ["O", 0.3761, 0.8942, 0.4615], ["Be", 0.0018, 0.8453, 0.7505], ["O", 0.1116, 0.6841, 0.6718], ["O", 0.1371, 0.8572, 0.8745], ["La", 0.893, 0.7111, 0.6388], ["Be", 0.6706, 0.1304, 0.5751], ["O", 0.4979, 0.4587, 0.7433], ["Be", 0.3998, 0.1312, 0.836], ["O", 0.3384, 0.7492, 0.6294], ["O", 0.5308, 0.1354, 0.5722], ["O", 0.8698, 0.3739, 0.4451], ["O", 0.1514, 0.5064, 0.8404], ["O", 0.0964, 0.5896, 0.5595], ["La", 0.8005, 0.3702, 0.6275], ["O", 0.7129, 0.5755, 0.6245], ["O", 0.8817, 0.3141, 0.6994], ["La", 0.3596, 0.4274, 0.8171], ["O", 0.9421, 0.8777, 0.7075], ["O", 0.4189, 0.8248, 0.8807], ["La", 0.0489, 0.2337, 0.7961], ["O", 0.2412, 0.1539, 0.8252], ["O", 0.3567, 0.3813, 0.4531], ["O", 0.9628, 0.2522, 0.5727], ["O", 0.3293, 0.5279, 0.6853], ["O", 0.4723, 0.8016, 0.9621], ["O", 0.3508, 0.9897, 0.6185], ["La", 0.0029, 0.4949, 0.7107], ["Be", 0.4244, 0.7053, 0.5942], ["La", 0.2281, 0.5148, 0.5076], ["O", 0.3989, 0.1026, 0.8859], ["O", 0.4425, 0.025, 0.8042], ["O", 0.6974, 0.3234, 0.7619], ["O", 0.8431, 0.6212, 0.7041], ["Be", 0.471, 0.8272, 0.6973], ["O", 0.0335, 0.8474, 0.5954], ["Be", 0.5246, 0.5955, 0.7595], ["O", 0.7267, 0.0415, 0.9531], ["La", 0.7449, 0.7865, 0.7363], ["La", 0.2676, 0.0081, 0.7664], ["O", 0.3891, 0.4796, 0.8876], ["La", 0.3913, 0.9906, 0.5478], ["La", 0.9187, 0.0924, 0.7044], ["O", 0.6528, 0.6058, 0.8734], ["O", 0.1078, 0.6016, 0.7649], ["O", 0.4592, 0.5714, 0.5911], ["O", 0.7051, 0.0541, 0.7099], ["La", 0.8296, 0.9674, 0.8336], ["O", 0.7481, 0.0997, 0.536], ["O", 0.1344, 0.8463, 0.7654], ["La", 0.5353, 0.9773, 0.9136], ["O", 0.1794, 0.0751, 0.5495], ["O", 0.2343, 0.5295, 0.9482], ["Be", 0.573, 0.3427, 0.7327], ["O", 0.7589, 0.6868, 0.4864], ["La", 0.567, 0.4747, 0.9192], ["Be", 0.4353, 0.8706, 0.6252], ["O", 0.9654, 0.4283, 0.7874], ["O", 0.5208, 0.7045, 0.7172], ["O", 0.676, 0.903, 0.7924], ["O", 0.0267, 0.0422, 0.4858], ["O", 0.9712, 0.5117, 0.6252], ["O", 0.6961, 0.2228, 0.4722], ["La", 0.7673, 0.4826, 0.8165], ["O", 0.1994, 0.3866, 0.7688]]}, "structure_after_r2scan": {"lattice_angstrom": [[11.106, 0.0, 0.0], [0.0, 11.106, 0.0], [0.0, 0.0, 31.753]], "sites_fractional": [["Si", 0.9967, 0.9851, 0.4399], ["Ge", 0.2596, 0.2777, 0.433], ["Si", 0.9678, 0.4729, 0.4324], ["Ge", 0.2642, 0.7703, 0.4411], ["Si", 0.4828, 0.9735, 0.4406], ["Ge", 0.7553, 0.2628, 0.4214], ["Si", 0.4844, 0.479, 0.4449], ["Ge", 0.7795, 0.7721, 0.44], ["Si", 0.1187, 0.3811, 0.3896], ["Ge", 0.3828, 0.1236, 0.3972], ["Si", 0.1257, 0.8766, 0.3947], ["Ge", 0.3859, 0.6267, 0.3992], ["Si", 0.6085, 0.3845, 0.3911], ["Ge", 0.8883, 0.117, 0.3921], ["Si", 0.6236, 0.8724, 0.3969], ["Ge", 0.8785, 0.6292, 0.3926], ["Si", 0.0045, 0.248, 0.3482], ["Ge", 0.2488, 0.0034, 0.351], ["Si", 0.0065, 0.751, 0.3497], ["Ge", 0.2518, 0.509, 0.3506], ["Si", 0.4998, 0.2482, 0.3495], ["Ge", 0.7461, 0.9982, 0.3505], ["Si", 0.5049, 0.7479, 0.3515], ["Ge", 0.7445, 0.5051, 0.3494], ["Si", 0.1223, 0.125, 0.306], ["Ge", 0.3778, 0.375, 0.306], ["Si", 0.1223, 0.625, 0.306], ["Ge", 0.3778, 0.875, 0.306], ["Si", 0.6223, 0.125, 0.306], ["Ge", 0.8778, 0.375, 0.306], ["Si", 0.6223, 0.625, 0.306], ["Ge", 0.8778, 0.875, 0.306], ["Si", 0.0027, 0.0, 0.2623], ["Ge", 0.2472, 0.25, 0.2623], ["Si", 0.0027, 0.5, 0.2623], ["Ge", 0.2472, 0.75, 0.2623], ["Si", 0.5027, 0.0, 0.2623], ["Ge", 0.7472, 0.25, 0.2623], ["Si", 0.5027, 0.5, 0.2623], ["Ge", 0.7472, 0.75, 0.2623], ["Si", 0.1223, 0.375, 0.2186], ["Ge", 0.3778, 0.125, 0.2186], ["Si", 0.1223, 0.875, 0.2186], ["Ge", 0.3778, 0.625, 0.2186], ["Si", 0.6223, 0.375, 0.2186], ["Ge", 0.8778, 0.125, 0.2186], ["Si", 0.6223, 0.875, 0.2186], ["Ge", 0.8778, 0.625, 0.2186], ["Si", 0.0027, 0.25, 0.1749], ["Ge", 0.2472, 0.0, 0.1749], ["Si", 0.0027, 0.75, 0.1749], ["Ge", 0.2472, 0.5, 0.1749], ["Si", 0.5027, 0.25, 0.1749], ["Ge", 0.7472, 0.0, 0.1749], ["Si", 0.5027, 0.75, 0.1749], ["Ge", 0.7472, 0.5, 0.1749], ["Si", 0.1223, 0.125, 0.1312], ["Ge", 0.3778, 0.375, 0.1312], ["Si", 0.1223, 0.625, 0.1312], ["Ge", 0.3778, 0.875, 0.1312], ["Si", 0.6223, 0.125, 0.1312], ["Ge", 0.8778, 0.375, 0.1312], ["Si", 0.6223, 0.625, 0.1312], ["Ge", 0.8778, 0.875, 0.1312], ["Si", 0.0014, 0.0001, 0.0884], ["Ge", 0.251, 0.2477, 0.0866], ["Si", 0.0042, 0.499, 0.0866], ["Ge", 0.2453, 0.7508, 0.086], ["Si", 0.5024, 0.0013, 0.0862], ["Ge", 0.7483, 0.2481, 0.0867], ["Si", 0.5008, 0.5025, 0.0887], ["Ge", 0.7506, 0.7463, 0.0884], ["Si", 0.1231, 0.3714, 0.0431], ["Ge", 0.3838, 0.128, 0.0394], ["Si", 0.1124, 0.8738, 0.0427], ["Ge", 0.3819, 0.628, 0.0436], ["Si", 0.6187, 0.377, 0.0456], ["Ge", 0.8819, 0.1233, 0.0434], ["Si", 0.6256, 0.8711, 0.0458], ["Ge", 0.8829, 0.627, 0.0429], ["Si", 0.0181, 0.2337, 0.0], ["Ge", 0.2244, 0.0182, 0.0018], ["Si", 0.976, 0.7688, 0.9965], ["Ge", 0.2678, 0.4836, 0.0013], ["Si", 0.4895, 0.2799, 0.9979], ["Ge", 0.766, 0.9779, 0.0016], ["Si", 0.5241, 0.7362, 0.0017], ["Ge", 0.7341, 0.5141, 0.0017], ["O", 0.0153, 0.524, 0.4765], ["O", 0.9455, 0.2395, 0.8733], ["La", 0.9752, 0.7453, 0.5255], ["La", 0.5316, 0.0833, 0.6568], ["La", 0.04, 0.7085, 0.8253], ["O", 0.5201, 0.8599, 0.6604], ["O", 0.8364, 0.4925, 0.5539], ["O", 0.0173, 0.0539, 0.6396], ["La", 0.5085, 0.5461, 0.667], ["O", 0.3692, 0.2616, 0.6357], ["O", 0.8586, 0.0916, 0.7813], ["O", 0.4647, 0.2471, 0.8272], ["Be", 0.0762, 0.4749, 0.7922], ["O", 0.1183, 0.1354, 0.9828], ["La", 0.5866, 0.1056, 0.7735], ["O", 0.899, 0.8836, 0.4567], ["O", 0.3197, 0.8746, 0.7098], ["La", 0.7793, 0.6959, 0.9151], ["La", 0.8283, 0.3068, 0.5215], ["O", 0.2589, 0.9685, 0.9506], ["O", 0.3779, 0.6226, 0.7929], ["O", 0.6523, 0.3438, 0.8715], ["O", 0.3881, 0.3807, 0.9825], ["O", 0.2248, 0.3836, 0.5664], ["O", 0.1009, 0.1332, 0.735], ["La", 0.2437, 0.6763, 0.7303], ["O", 0.8791, 0.803, 0.7865], ["La", 0.4347, 0.3214, 0.573], ["O", 0.8631, 0.8563, 0.9816], ["O", 0.4645, 0.2079, 0.7234], ["O", 0.1789, 0.2584, 0.4804], ["Be", 0.9507, 0.521, 0.5782], ["O", 0.1905, 0.3303, 0.9086], ["O", 0.8889, 0.5955, 0.8667], ["O", 0.2045, 0.7142, 0.4884], ["O", 0.6501, 0.1131, 0.8624], ["O", 0.548, 0.0236, 0.4829], ["O", 0.5414, 0.5235, 0.4879], ["La", 0.1813, 0.1227, 0.898], ["Be", 0.722, 0.3298, 0.7171], ["O", 0.622, 0.6159, 0.7806], ["Be", 0.1572, 0.132, 0.5019], ["O", 0.6196, 0.366, 0.6849], ["O", 0.8121, 0.7732, 0.5758], ["Be", 0.5784, 0.2333, 0.8545], ["O", 0.5658, 0.2522, 0.9559], ["La", 0.1407, 0.2095, 0.6039], ["O", 0.7655, 0.4742, 0.9485], ["La", 0.1859, 0.5356, 0.6243], ["O", 0.1193, 0.3516, 0.6589], ["Be", 0.6572, 0.1028, 0.4963], ["La", 0.237, 0.7709, 0.922], ["O", 0.6214, 0.6338, 0.9822], ["La", 0.0094, 0.4292, 0.8986], ["O", 0.7229, 0.1267, 0.6215], ["Be", 0.2699, 0.4397, 0.9154], ["O", 0.6572, 0.3092, 0.5696], ["O", 0.4805, 0.7816, 0.5746], ["La", 0.656, 0.64, 0.5528], ["La", 0.7694, 0.2192, 0.9193], ["O", 0.025, 0.7058, 0.9549], ["O", 0.9453, 0.2906, 0.9615], ["La", 0.8788, 0.0166, 0.5845], ["O", 0.6807, 0.8486, 0.8829], ["La", 0.277, 0.3106, 0.7058], ["La", 0.5218, 0.7498, 0.8329], ["La", 0.1598, 0.8806, 0.642], ["O", 0.3737, 0.8875, 0.4595], ["Be", 0.9689, 0.8354, 0.749], ["O", 0.0914, 0.6869, 0.6689], ["O", 0.1083, 0.8468, 0.8738], ["La", 0.8777, 0.7082, 0.6441], ["Be", 0.6545, 0.1604, 0.5762], ["O", 0.4604, 0.4498, 0.7449], ["Be", 0.3723, 0.1299, 0.835], ["O", 0.3313, 0.7212, 0.629], ["O", 0.5155, 0.1184, 0.576], ["O", 0.8648, 0.3711, 0.4444], ["O", 0.1222, 0.5004, 0.8399], ["O", 0.0642, 0.582, 0.5592], ["La", 0.7695, 0.3778, 0.6279], ["O", 0.6804, 0.5718, 0.6233], ["O", 0.847, 0.3053, 0.6993], ["La", 0.3288, 0.4193, 0.8163], ["O", 0.9054, 0.8652, 0.706], ["O", 0.3972, 0.8234, 0.8825], ["La", 0.0194, 0.2259, 0.7971], ["O", 0.2163, 0.1555, 0.8254], ["O", 0.3652, 0.3914, 0.4557], ["O", 0.9579, 0.214, 0.5667], ["O", 0.2974, 0.514, 0.6851], ["O", 0.4605, 0.8079, 0.9647], ["O", 0.3435, 0.9574, 0.6157], ["La", 0.976, 0.4758, 0.7109], ["Be", 0.4073, 0.6739, 0.5917], ["La", 0.199, 0.4929, 0.508], ["O", 0.3762, 0.1045, 0.8853], ["O", 0.4107, 0.0231, 0.803], ["O", 0.6637, 0.3189, 0.7606], ["O", 0.8176, 0.6095, 0.7046], ["Be", 0.4417, 0.817, 0.697], ["O", 0.0425, 0.8567, 0.5821], ["Be", 0.4886, 0.5869, 0.7609], ["O", 0.7137, 0.0361, 0.9537], ["La", 0.7096, 0.7852, 0.7359], ["La", 0.2375, 0.0004, 0.7652], ["O", 0.3697, 0.4816, 0.8861], ["La", 0.3951, 0.9729, 0.5456], ["La", 0.889, 0.0839, 0.7039], ["O", 0.6296, 0.5999, 0.8743], ["O", 0.0767, 0.5931, 0.7636], ["O", 0.4315, 0.5389, 0.5895], ["O", 0.674, 0.0285, 0.7109], ["La", 0.7988, 0.9595, 0.8329], ["O", 0.7306, 0.0984, 0.5369], ["O", 0.1027, 0.8391, 0.7633], ["La", 0.5133, 0.9759, 0.9137], ["O", 0.2324, 0.1041, 0.5408], ["O", 0.2291, 0.5357, 0.9501], ["Be", 0.539, 0.3377, 0.7323], ["O", 0.7647, 0.7134, 0.4903], ["La", 0.5461, 0.4658, 0.9192], ["Be", 0.4251, 0.8384, 0.6233], ["O", 0.9352, 0.421, 0.7888], ["O", 0.4828, 0.6964, 0.7196], ["O", 0.6427, 0.8936, 0.7934], ["O", 0.0639, 0.0437, 0.4797], ["O", 0.9471, 0.5104, 0.6269], ["O", 0.6932, 0.2116, 0.4691], ["La", 0.738, 0.4765, 0.8153], ["O", 0.1658, 0.3793, 0.768]]}, "definitions": "The barrier for holes is the channel's valence edge less the insulator's, and that for electrons is the insulator's conduction edge less the channel's. By our own rule, the glass's valence edge passes over one filled level for every 20 anions, which in oxides usually puts it 0.2 to 0.7 eV under the highest, and with nitrogen can put it further. Its conduction edge passes over up to as many empty levels that are spread over fewer than ten atoms.", "run_times": ["r²SCAN and HSE06 on the channel's crystal in our DFT code (8 atoms): 40 s on 16 vCPUs (AMD EPYC).", "melt, quench and vibrations of the glass with PET-MAD, 6 runs (101 atoms): 2,463 to 2,629 s each on 4 vCPUs (AMD EPYC).", "r²SCAN relaxation of the glass in our DFT code, 6 runs (101 atoms): 337 to 591 s each on 16 vCPUs (AMD EPYC, Intel Xeon).", "levels of the glass in our DFT code, once with HSE06 and twice with dielectric-dependent PBE0, 6 runs (101 atoms): 236 to 787 s each on 16 vCPUs (AMD EPYC, Intel Xeon).", "melt and quench of the insulator on the channel with PET-MAD, 10 runs (219 atoms): 1,237 to 3,216 s each on 16 vCPUs (AMD EPYC).", "r²SCAN relaxation of the stack in our DFT code, 10 runs (219 atoms): 175 to 739 s each on 16 vCPUs (AMD EPYC, Intel Xeon)."]}